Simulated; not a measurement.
{"formula": "Zr3Se", "space_group": "Pnma", "property": "plasma frequency and Fermi velocity", "method": {"name": "r²SCAN", "program": "The DFT code and BoltzTraP2 26.3.1", "known_error": "In our tests on 28 metals, its plasma frequencies missed the measured ones by 13% in the median and were mostly too high, most of all in the magnets Fe and FeSn, at 1.7 and 2.6 times the measured."}, "notes": ["BoltzTraP2 interpolated the bands from 747 irreducible k-points. The sums over the Fermi surface are at 300 K, without spin–orbit coupling. The plasma frequency is Drude's, unscreened. All electrons are taken to have one mean free path λ, which isn't calculated. Correlations that make electrons heavier are left out."], "values": {"plasma_frequency_eV": 2.37, "rms_fermi_velocity_1e5_m_per_s": 2.71, "resistivity_times_mean_free_path_1e-16_ohm_m2": 25.1, "lowest_plasma_frequency_eV": 2.27, "highest_plasma_frequency_eV": 2.54, "resistivity_times_mean_free_path_along_best_axis_1e-16_ohm_m2": 21.4, "resistivity_times_mean_free_path_along_worst_axis_1e-16_ohm_m2": 29.7}, "structure": {"cell": {"a": 6.708, "b": 8.734, "c": 5.679}, "sites": [["Zr", "4c", 0.0233, 0.25, 0.1267], ["Zr", "8d", 0.1995, 0.0402, 0.6282], ["Se", "4c", 0.3956, 0.25, 0.9047]], "relaxed_in": "r²SCAN", "starting_structure": "a calculated one from the Alexandria database"}, "ground_state": {"method": "r²SCAN", "program": "dft", "energy_above_hull_meV_per_atom": 9, "magnetic_order": "none"}, "notes_on_the_results": {"notes": ["The plasma frequency is 2.54 eV along c, 2.28 along b and 2.27 along a, with a root mean square of 2.37. On their own k-mesh, these sums have 0.61 states per eV and atom at the Fermi level.", "The resistivity times λ is 21.4 × 10⁻¹⁶ Ω m² along c, 25.7 along a and 29.7 along b, with a harmonic mean of 25.1."]}, "run_times": {"this_property": ["r²SCAN single point with band energies, 7 runs (16 atoms, 144 k-points): from 13 s (bands at 54 k-points) to 52 s (bands at 747 k-points) on 16 vCPUs (AMD EPYC), summing to 3.8 min.", "BoltzTraP2, band interpolation and Boltzmann transport, 4 runs (16 atoms, 9 bands): from 2 s (54 irreducible k-points) to 5 s (747 irreducible k-points) on 4 vCPUs (AMD EPYC), summing to 12 s.", "Together these used 62 vCPU-minutes."]}}